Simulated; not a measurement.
{"formula": "Hf6PdC4", "space_group": "Cmcm", "property": "relaxed structure and formation energy", "method": {"name": "r²SCAN", "program": "dft", "known_error": "On alloys and other crystals with few anions or none in our tests, it missed measured formation enthalpies by 0.05 eV per atom and volumes by 1.5% on average. Its competing phases and elements may have used any of our builds. Put on one zero, their energies agreed within 0.13 meV per atom in nine of ten, but about one magnetic run in fifty ended in another state."}, "notes": ["A learned potential took the relaxation's first steps, and DFT finished it. No distortion of lower symmetry was looked for, except any that an order of spins or orbitals brings, so the crystal may be unstable against one.", "The values with spin–orbit coupling rest on a further run, with no atom moved. All the others leave it out.", "The hull is built from a list of measured and predicted phases of these elements, in the same method. Most of those were relaxed by a learned potential and then loosely by DFT, which in a few left the potential's cell as it was.", "In our tests the cohesive energies of 22 transition metals missed by 0.4 eV per atom on average, and a compound carries its elements' errors in proportion.", "The states at the Fermi level are averaged over about 0.1 eV.", "A label such as Hf1 counts that element's sites, in the structure's order.", "Our list of phases has no other structure of this formula, so none was compared."], "structure": {"cell": {"a": 3.317, "b": 11.041, "c": 17.488}, "sites": [["Hf", "4a", 0, 0, 0], ["Hf", "4c", 0, 0.1532, 0.25], ["Hf", "8f", 0, 0.2757, 0.5779], ["Hf", "8f", 0, 0.4601, 0.1509], ["Pd", "4c", 0, 0.8369, 0.25], ["C", "8f", 0, 0.0899, 0.1215], ["C", "8f", 0, 0.3612, 0.0395]], "relaxed_in": "r²SCAN", "before_relaxation": {"source": "a guess, made by putting other elements into another crystal's structure, and relaxing or resizing it with learned potentials", "space_group": "Cmcm", "cell": {"a": 3.31, "b": 11.053, "c": 17.39}, "sites": [["Hf", "4a", 0, 0, 0], ["Hf", "4c", 0, 0.1492, 0.25], ["Hf", "8f", 0, 0.2776, 0.5779], ["Hf", "8f", 0, 0.4609, 0.1513], ["Pd", "4c", 0, 0.8386, 0.25], ["C", "8f", 0, 0.0904, 0.122], ["C", "8f", 0, 0.3613, 0.0404]]}}, "values": {"formation_energy_eV_per_atom": -0.957, "energy_above_hull_meV_per_atom": 2, "cohesive_energy_eV_per_atom": 7.57, "band_gap_eV": 0.0, "states_at_fermi_level_per_eV_per_atom": 0.27, "unenhanced_sommerfeld_coefficient_mJ_per_K2_per_mol_of_atoms": 0.65, "density_g_per_cm3": 12.71, "volume_Å3_per_atom": 14.55, "magnetic_order": "none", "formation_energy_with_spin_orbit_eV_per_atom": -0.958, "band_gap_with_spin_orbit_eV": 0.0, "states_at_fermi_level_with_spin_orbit_per_eV_per_atom": 0.27, "dimensions_of_bonding": 3, "is_polar": false, "nearest_neighbours_Å": {"Hf–C": 2.23, "Hf–Pd": 2.62}, "neighbours": {"Hf1": "6 C (2 at 2.35 and 4 at 2.36 Å) and 12 Hf at 3.15 to 3.33 Å [HfC₆ octahedron]", "Hf2": "2 C at 2.35 Å (145° apart), 2 Pd at 2.62 Å and 10 Hf (4 at 3.21, 2 at 3.32 and 4 at 3.52 Å) [1 more Pd at 3.49 Å]", "Hf3": "5 C (1 at 2.26, 2 at 2.34 and 2 at 2.35 Å), 12 Hf at 3.18 to 3.52 Å and 1 Pd at 3.26 Å", "Hf4": "3 C (1 at 2.23 and 2 at 2.25 Å), 2 Pd at 2.76 Å and 10 Hf at 3.15 to 3.47 Å", "Pd": "8 Hf (2 at 2.62, 4 at 2.76 and 2 at 3.26 Å)", "C1 and C2": "6 Hf at 2.23 to 2.36 Å"}, "shortest_distances_of_other_pairs_Å": {"Pd–Pd": 3.32}, "lowest_mixture_of_other_formulas": [{"formula": "Hf6C5", "space_group": "C2/m", "share_of_atoms": 0.7, "formation_energy_eV_per_atom": -1.04, "structure_is_from": "Alexandria"}, {"formula": "Hf3PdC", "space_group": "Cmcm", "share_of_atoms": 0.227, "formation_energy_eV_per_atom": -0.761, "structure_is_from": "OQMD"}, {"formula": "Hf3Pd5", "space_group": "P4/mmm", "share_of_atoms": 0.073, "formation_energy_eV_per_atom": -0.797, "structure_is_by_analogy": true}], "energy_above_that_mixture_meV_per_atom": 2}, "notes_on_the_results": {"notes": ["Through its 2 to 6 C, each Hf shares edges with 0 to 12 Hf, and corners with 6 to 10 Hf (Hf–C–Hf 88 to 180°). That count leaves out Pd.", "The formation energy is relative to hcp Hf, fcc Pd (ferromagnetic in r²SCAN, unlike the real metal; the moments lower that metal by about 10 meV per Pd atom) and graphite.", "The relaxed crystal is itself among the listed phases, one built by analogy with a form of Hf₆PtC₄.", "No lower state came from starting with parallel spins."]}, "run_times": {"relaxation_and_ground_state": ["The learned potential PET-MAD, first guess at the structure, which DFT may not use (22 atoms): 10 s on 4 vCPUs (AMD EPYC).", "r²SCAN single point, 2 runs (22 atoms): 48 s (40 k-points, spin-polarised) and 54 s (96 k-points, light settings) on 4 vCPUs (Intel Xeon).", "r²SCAN single point, 3 runs (22 atoms): from 14 s (96 k-points, spin-polarised, light settings) to 76 s (300 k-points) on 16 vCPUs, summing to 2.0 min.", "r²SCAN relaxation (22 atoms, 160 k-points, 5 steps): 44 s on 16 vCPUs (Intel Xeon).", "r²SCAN single point with band energies (22 atoms, 160 k-points, bands at 143 k-points): 74 s on 16 vCPUs (Intel Xeon).", "r²SCAN single point with density of states (22 atoms, 54 k-points, 432-point k-mesh for the density of states): 19 s on 16 vCPUs (AMD EPYC).", "r²SCAN+SOC single point with density of states (22 atoms, 54 k-points, 432-point k-mesh for the density of states): 2.5 min on 16 vCPUs (Intel Xeon).", "Together these used 1.9 vCPU-hours."]}}